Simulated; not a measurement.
{"formula": "C7H6ClN5", "space_group": "P2_1/c", "property": "Bader charges", "method": {"name": "r²SCAN+rVV10, with Bader's analysis of the density", "program": "our DFT code", "known_error": "In our tests on over 100 crystals, our DFT code's and VASP's mean charges of an element differed by 0.01 e in the median, and by about 0.3 e at most, in perchlorates, where our DFT code's match a calculation with all the electrons."}, "notes": ["Sites are numbered by element in the order of the structure's list, and are given only where an element's atoms differ by 0.05 e or more.", "A Bader charge is not an oxidation state: in a salt it's usually smaller, and in an alloy it also counts how the atoms share the space.", "Our own script averages the atoms' charges, and gives any maximum of the density on a bond between two like atoms of a non-metal or metalloid to those atoms.", "The remaining notes are on the crystal's structure and ground state.", "In a crystal of molecules, the gap in r²SCAN+rVV10 was typically 35 to 45% narrower than by G₀W₀ in our tests."], "structure": {"cell": {"a": 10.248, "b": 7.495, "c": 11.47, "beta": 113.03}, "sites": [["C", "4e", 0.1052, 0.0257, 0.2134], ["C", "4e", 0.1396, 0.1168, 0.1238], ["C", "4e", 0.1733, 0.634, 0.7625], ["C", "4e", 0.2429, 0.0495, 0.0848], ["C", "4e", 0.2718, 0.7051, 0.72], ["C", "4e", 0.3064, 0.6138, 0.6311], ["C", "4e", 0.3633, 0.2063, 0.5118], ["H", "4e", 0.0261, 0.0799, 0.2444], ["H", "4e", 0.1493, 0.7032, 0.8346], ["H", "4e", 0.3223, 0.6691, 0.2575], ["H", "4e", 0.3835, 0.6663, 0.5971], ["H", "4e", 0.3721, 0.1146, 0.6827], ["H", "4e", 0.4643, -0.0088, 0.6088], ["N", "4e", 0.2829, 0.0558, 0.8913], ["N", "4e", 0.2855, 0.1417, -0.0025], ["N", "4e", 0.3532, 0.1541, 0.8455], ["N", "4e", 0.3908, 0.0863, 0.6036], ["N", "4e", 0.4053, 0.1982, 0.4153], ["Cl", "4e", 0.0538, 0.1867, 0.5597]], "relaxed_in": "r²SCAN+rVV10", "starting_structure": "a measured one from the Crystallography Open Database"}, "values": {"mean_charges_e": {"C": 0.3, "H": 0.23, "N": -0.64, "Cl": -0.23}, "charges_of_unlike_sites_e": {"C1": 0.02, "C2": 0.07, "C3": -0.01, "C4": 0.38, "C5": 0.0, "C6": -0.01, "C7": 1.64, "H1": 0.09, "H2": 0.08, "H3": 0.08, "H4": 0.1, "H5": 0.5, "H6": 0.5, "N1": -0.09, "N2": -0.92, "N3": -0.14, "N4": -1.34, "N5": -0.73}, "mean_basin_volumes_Å3": {"C": 10.1, "H": 5.2, "N": 13.9, "Cl": 29.8}}, "ground_state": {"method": "r²SCAN+rVV10", "program": "our DFT code", "energy_above_hull_meV_per_atom": 329, "magnetic_order": "none"}, "notes_on_the_results": {"notes": ["The remaining notes are on the crystal's structure and ground state.", "Its volume ends 10% smaller than in the measured structure from which it began. The calculation leaves out thermal and zero-point expansion."]}, "run_times": {"this_property": ["Our DFT code, r²SCAN+rVV10 single point with Bader charges (76 atoms, 48 k-points): 59 s on 16 vCPUs (Intel Xeon)."]}}